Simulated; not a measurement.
{"formula": "Cs2KPmCl6", "space_group": "P2_1/c", "property": "refractive index and optical absorption", "method": {"name": "r²SCAN+rVV10 by independent particles, moved to HSE06's gap, without excitons, local fields, phonons or spin–orbit coupling", "program": "our DFT code", "known_error": "We have no test with 4f electrons held in the core, and in our tests on 54 other crystals with direct gaps over 1.2 eV, it missed the refractive index measured below the gap by 3% on average."}, "notes": ["The 4f electrons of Pm are held in the core, so every transition from or to them is missing, and the real crystal can absorb light below these onsets.", "The onsets rest on HSE06's gap, which is too narrow in such halides, and leave out excitons, which lower a real edge and so take back part of that error. In our tests on five, that gap lay from 1.5 eV under the measured edge of absorption to 0.3 above it.", "Coordinates of k are in the reciprocal axes of the conventional cell.", "The remaining notes are on the crystal's structure and ground state.", "Pm is calculated as trivalent, with its 4f electrons held in the core, so their moment and levels are left out. Its PAW file is pslibrary's, regenerated with an added f projector that was set by agreement with VASP.", "The gap in r²SCAN+rVV10 is usually too narrow, but the 4f levels that are left out, above all Pr's and Tb's, can really lie inside a wide gap, and make the real one narrower still."], "caution": "The crystal's structure or ground state is in some doubt; see the notes after the results.", "values": {"refractive_index_at_long_wavelengths": 1.63, "electronic_permittivity": 2.66, "refractive_index_at_589_nm": 1.65, "birefringence_at_long_wavelengths": 0.004, "birefringence_at_589_nm": 0.004, "abbe_number": 44, "onset_of_direct_absorption_at_1_per_μm_eV": 6.7, "onset_above_band_gap_eV": 0.08, "onset_of_direct_absorption_at_10_per_μm_eV": 6.8, "direct_absorption_at_589_nm_per_μm": 0, "efficiency_of_an_ideal_solar_cell_0.5_μm_thick_by_direct_absorption_percent": 0.0}, "structure": {"cell": {"a": 7.722, "b": 8.034, "c": 13.579, "beta": 124.34}, "sites": [["Cs", "4e", 0.2344, 0.0561, 0.7505], ["K", "2a", 0, 0, 0], ["Pm", "2d", 0.5, 0, 0.5], ["Cl", "4e", 0.1776, 0.1871, 0.4652], ["Cl", "4e", 0.2793, 0.7176, 0.4647], ["Cl", "4e", 0.3316, 0.013, 0.2631]], "relaxed_in": "r²SCAN+rVV10", "starting_structure": "a calculated one from the Alexandria database"}, "ground_state": {"method": "r²SCAN+rVV10", "program": "our DFT code", "energy_above_hull_meV_per_atom": 10, "magnetic_order_without_4f_moments": "none"}, "notes_on_the_results": {"notes": ["Every transition is moved up by 0.91 eV, which makes the least direct gap 6.65 eV, as in HSE06. The band gap in HSE06 is 6.61 eV, and without phonons nothing is absorbed between the two.", "The transition across r²SCAN+rVV10's least direct gap, at a point near k = (0.11, 0, −0.09), is forbidden or nearly so: its Kane energy 2|p|²/m is under 0.01 eV. The first transition at that point whose mean Kane energy is 1 eV or more lies 0.10 eV higher.", "The polarisations' onsets lie close together: their spread, from where one reaches 1 per μm to where all do, is 0.01 eV.", "Up to 14 eV, the mean ε₂, smoothed by 0.1 eV, has peaks of 4.5 at 7.2 eV, 4.0 at 9.1 eV and 2.2 at 12.5 eV.", "The remaining notes are on the crystal's structure and ground state.", "Learned potentials relaxed some other structures of this formula and put them higher, and DFT didn't calculate them, so one may still be lower."]}, "run_times": {"this_property": ["Our DFT code, HSE06 single point with band energies (20 atoms, 8 k-points, bands at 6 k-points): 6.1 min on 16 vCPUs (Intel Xeon).", "Our DFT code, r²SCAN+rVV10 single point with independent-particle optics (20 atoms, 24 k-points, 12-point k-mesh for the optics, 219 bands, k·p interpolation between the k-points): 45 s on 16 vCPUs (Intel Xeon).", "Our DFT code, r²SCAN+rVV10 single point with independent-particle optics (20 atoms, 24 k-points, 1 k-point for the optics, 82 empty bands): 42 s on 16 vCPUs (Intel Xeon).", "Together these used 2.0 vCPU-hours."]}}